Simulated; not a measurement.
{"formula": "Nb5SeSb3", "space_group": "I4/m", "property": "random alloy", "of": {"alloy": "Nb5(Se1-xSbx)4", "x": 0.75}, "method": {"name": "r²SCAN on a special quasirandom cell of 63 atoms, at 0 K and without the entropy of mixing", "program": "The DFT code, and icet 4.0 for the arrangement", "known_error": "We have no test on such alloys, and in our tests on eight alloys of two metals, the mixing energy missed the measured or fitted one by 17 meV per atom on average, and by 48 in Cu–Au."}, "notes": ["Neither end member was found to have moments, and the cell was calculated without spin.", "The distances are means over each shared site's 6 nearest atoms.", "The formation energy is relative to bcc Nb, rhombohedral Sb and trigonal Se."], "values": {"mixing_energy_meV_per_atom": 6.0, "interaction_parameter_eV_per_shared_site": 0.072, "formation_energy_eV_per_atom": -0.469, "density_g_per_cm3": 8.01, "volume_Å3_per_atom": 20.93, "volume_above_vegards_law_percent": 0.6, "mean_nearest_neighbour_distances_Å": {"Nb–Se": 2.71, "Nb–Sb": 2.85}}, "structure": {"cell": {"a": 10.245, "c": 3.589}, "sites": [["Nb", "2a", 0, 0, 0], ["Nb", "8h", 0.3104, 0.3725, 0], [{"Se": 0.25, "Sb": 0.75}, "8h", 0.0544, 0.287, 0]], "relaxed_in": "r²SCAN", "starting_structure": "one between the relaxed Nb5Se4 and Nb5Sb4, both begun in the structure of Nb5Se4, which is a calculated one from the Materials Project"}, "ground_state": {"method": "r²SCAN", "program": "dft", "energy_above_hull_meV_per_atom": 26}, "notes_on_the_results": {"notes": ["Among measured and predicted phases the hull is of Nb5Sb4 (I4/m), Nb3Se4 (P6_3/m) and Nb3Sb (Pm-3n), and lies 20 meV per atom below the end members in this structure, from which the mixing energy is taken.", "The mixing energy takes the end members on the cell's own k-points, and would be 5.9 meV per atom with them on their usual meshes. In our tests on small cells of metals, the k-points left errors of up to 4 meV per atom in the mixing energy.", "The structure is the supercell's average, in Nb5Se4's symmetry, and the atoms lie up to 0.23 Å from its sites. A learned potential took the relaxation's first steps, and DFT finished it."]}, "run_times": {"this_property": ["r²SCAN single point, 12 runs: from 7 s (9 atoms, 81 k-points, spin-polarised) to 3.0 min (18 atoms, 96 k-points, spin-polarised, light settings) on 4 vCPUs, summing to 6.9 min.", "r²SCAN relaxation (9 atoms, 324 k-points, 6 steps): 16 s on 4 vCPUs (Intel Xeon 6975P-C).", "r²SCAN single point with band energies (9 atoms, 324 k-points, bands at 180 k-points): 20 s on 4 vCPUs (AMD EPYC 9R45).", "The learned potential PET-MAD, first guess at the structure, which DFT may not use (9 atoms): 10 s on 4 vCPUs (Intel Xeon).", "r²SCAN single point, 4 runs (9 atoms): from 9 s (160 k-points, light settings) to 15 s (160 k-points, spin-polarised, light settings) on 4 vCPUs (AMD EPYC), summing to 51 s.", "r²SCAN single point, 4 runs: from 8 s (9 atoms, 648 k-points) to 3.9 min (63 atoms, 80 k-points) on 16 vCPUs (AMD EPYC), summing to 4.9 min.", "r²SCAN relaxation, 2 runs: 8 s (9 atoms, 192 k-points, 5 steps) and 5.4 min (63 atoms, 48 k-points, 6 steps) on 16 vCPUs.", "r²SCAN single point with band energies (9 atoms, 324 k-points, bands at 195 k-points): 12 s on 16 vCPUs (Intel Xeon).", "The learned potential PET-MAD, relaxations of the shaken end members, with the choice of their supercell (63 atoms): 27 s on 4 vCPUs (Intel Xeon).", "icet and the learned potential PET-MAD, search for a special quasirandom structure, and its relaxation to start DFT from (63 atoms): 39 s on 4 vCPUs (Intel Xeon).", "Together these used 3.5 vCPU-hours.", "Its runs, timed or not, include those on its pure end members."]}}